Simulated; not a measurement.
{"formula": "CuRuTeO6", "space_group": "C2/c", "property": "Bader charges", "method": {"name": "r²SCAN+U (U = 3 eV on Cu), with Bader's analysis of the density", "program": "our DFT code", "known_error": "In our tests on over 100 crystals, our DFT code's and VASP's mean charges of an element differed by 0.01 e in the median, and by about 0.3 e at most, in perchlorates, where our DFT code's match a calculation with all the electrons."}, "notes": ["Sites are numbered by element in the order of the structure's list, and are given only where an element's atoms differ by 0.05 e or more.", "A Bader charge is not an oxidation state: in a salt it's usually smaller, and in an alloy it also counts how the atoms share the space.", "Our own script averages the atoms' charges, and gives any maximum of the density on a bond between two like atoms of a non-metal or metalloid to those atoms.", "The values leave out spin–orbit coupling.", "The remaining notes are on the crystal's structure and ground state.", "The magnetic orders were compared without spin–orbit coupling, which is strong on Ru, and can change which is lowest.", "r²SCAN+U can choose the wrong magnetic order, or give one to a crystal that really has none.", "Where Cu is beyond divalent, the gap and the moments can be false: r²SCAN with a U gave both to LaCuO₃, whose films are paramagnetic metals (Wang et al., arXiv:2504.07369, 2025).", "With a U, an order of the d orbitals can distort a crystal far more than it really does."], "caution": "The crystal's structure or ground state is in some doubt; see the notes after the results.", "structure": {"cell": {"a": 5.004, "b": 9.101, "c": 8.913, "beta": 91.61}, "sites": [["Cu", "4a", 0, 0, 0], ["Ru", "4e", 0, 0.3157, 0.25], ["Te", "4e", 0, 0.6424, 0.25], ["O", "8f", 0.155, 0.4824, 0.3686], ["O", "8f", 0.1805, 0.2034, 0.8639], ["O", "8f", 0.1819, 0.1516, 0.3708]], "relaxed_in": "r²SCAN+U (U = 3 eV on Cu)", "starting_structure": "a calculated one from the Alexandria database"}, "values": {"mean_charges_e": {"Cu": 1.32, "Ru": 1.9, "Te": 3.33, "O": -1.09}, "charges_of_unlike_sites_e": {"O1": -1.09, "O2": -1.06, "O3": -1.12}, "mean_basin_volumes_Å3": {"Cu": 9.9, "Ru": 10.7, "Te": 8.8, "O": 12.0}}, "ground_state": {"method": "r²SCAN+U", "program": "our DFT code", "energy_above_hull_meV_per_atom": 76, "magnetic_order": "antiferromagnetic", "kind_of_order_is_decided_in_this_method": false}, "notes_on_the_results": {"notes": ["The remaining notes are on the crystal's structure and ground state.", "The crystal's relaxation began in space group P-31c with 18 atoms in the primitive cell, and didn't keep that symmetry.", "The ground state's band edges weren't searched for again with spin–orbit coupling, so its gap with that may be too wide.", "The crystal has moments on Ru, which has no U, and in our tests on such compounds the gap in r²SCAN+U was typically a third of HSE06's."]}, "run_times": {"this_property": ["Our DFT code, r²SCAN+U single point with Bader charges (36 atoms, 120 k-points, spin-polarised): 1.7 min on 16 vCPUs (AMD EPYC)."]}}